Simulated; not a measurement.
{"molecule": "TiCl2(NEt2)", "what": "The cross section and rate for the ionisation of dichloro(diethylamido)titanium by electrons, with its polarisability, in the gas", "formula": "C4H10Cl2NTi", "ligands": {"NEt2": "diethylamido"}, "about": "Each species is calculated as one molecule in vacuum, in its lowest form found. Molecules are chosen to fill series, and some have never been made.", "series": ["The ions of MCl2(NEt2), in the gas", "The ions of TiCl2X, in the gas", "The ions of TiClₙ(NEt2), in the gas", "The ions of TiCl₃₋ₙ(NEt2)ₙ, in the gas"], "method": {"structure": "The lowest form found of the neutral, a doublet, from starts that the learned potential OrbMol-v2 proposed. It was relaxed in ωB97X-D3(BJ), in PySCF.", "cross_section": "The binary-encounter-Bethe (BEB) model of Kim and Rudd (Phys. Rev. A 50, 3954), a formula with no fitted constant, on the binding and kinetic energies of Hartree–Fock orbitals from PySCF 2.15.1. Those are in def2-TZVP. The level with the largest share (47%) of the orbital that ωB97X-D3(BJ)'s ion lacks is moved to ωB97M-V's vertical ionisation energy, as is any that lies above that, and the others keep Hartree–Fock's energies, which are often too deep. The rates depend strongly on those levels, so they're rougher than the peak. It's the total over all the ions that a collision gives, but leaves out excitation followed by autoionisation. Orbitals of like energies are listed together. Atoms beyond Ne have that basis uncontracted, and SBKJC core potentials, after Huo and Kim (Chem. Phys. Lett. 319, 576). Ionisation from those cores is left out.", "on_G₀W₀'s_levels": "The same sum, on ωB97X-D3(BJ)'s orbitals in that basis, with their binding energies from PySCF's G₀W₀ (density-fitted, by analytic continuation), and with no level moved. Each estimates a band of the photoelectron spectrum, without spin–orbit coupling, though beyond about 20 eV a real band often breaks up into satellites. Levels that DFT puts deeper than 40 eV only keep DFT's energies, and are marked so. A level's make-up is Löwdin's, in the free atoms' orbitals. Each spin has levels of its own, which only roughly stand for the ion's multiplets.", "dipole_and_polarisability": "ωB97M-V without its VV10 term, in PySCF, with all electrons in x2c-TZVPPall and diffuse functions. The polarisability is the electronic part alone, from the dipole in small static fields."}, "checks_against_measurements": ["On 1 measured peak cross section of a transition metal's compound, BEB on Hartree–Fock's levels is off by 0.30 Å² (2.0%), but that is too few to judge. BEB on G₀W₀'s levels is off by 9.7%.", "The rates, and the cross sections away from the peak, aren't checked.", "On 23 measured first photoelectron bands of transition metals' compounds (mostly closed shells), G₀W₀ is off by a mean of 0.25 eV (2.6%) and at most 0.7 eV, which passes the limit of 5% that was set beforehand. Their deeper levels aren't checked.", "On 16 measured polarisabilities (of hydrides, halides, three metallocenes and OsO4), ωB97M-V is off by a mean of 0.31 Å³ (3.6%), which passes the limit of 6% that was set beforehand, as do its trends. It had no case like this one, so this counts as unchecked."], "vertical_ionisation_energy_eV": {"ωB97M-V": 7.83, "PBE0-D3(BJ)": 7.63, "r²SCAN-D4": 7.33, "B2GP-PLYP-D3(BJ)": 7.29}, "Hartree–Fock_orbitals_[binding_eV,kinetic_eV,electrons]": [[10.0, 43.0, 1], [10.3, 43.6, 1], [11.7, 54.7, 1, "moved to the ionisation energy"], [12.1, 34.9, 1], [12.2, 23.8, 2], [12.4, 45.7, 1], [12.5, 22.8, 3], [12.5, 25.9, 1], [13.2, 29.9, 4], [13.6, 31.6, 2], [13.8, 28.3, 1], [14.0, 33.0, 2], [14.3, 28.8, 2], [14.5, 42.5, 1], [14.8, 28.3, 1], [14.9, 39.6, 1], [15.9, 31.8, 5], [16.0, 29.4, 1], [17.8, 27.9, 2], [18.3, 27.3, 2], [21.3, 38.3, 2], [23.8, 34.9, 2], [26.5, 39.5, 2], [28.2, 36.5, 2], [28.8, 15.7, 4], [32.7, 46.1, 2], [49.4, 66.3, 1], [50.9, 65.0, 2], [52.5, 65.6, 2], [53.3, 65.8, 1], [80.9, 37.2, 1], [82.8, 37.2, 1], [306.1, 435.9, 8], [423.1, 601.9, 2]], "BEB_cross_section_Å²": {"8 eV": 0.0132, "10 eV": 0.18, "12 eV": 0.532, "15 eV": 2.45, "20 eV": 7.3, "30 eV": 14.3, "50 eV": 20.2, "70 eV": 21.6, "100 eV": 21.1, "200 eV": 16.8, "500 eV": 9.92, "1000 eV": 6.02}, "its_peak": {"eV": 76, "Å²": 21.6}, "BEB_rate_coefficient_for_Maxwellian_electrons_m³_per_s": {"kT = 2 eV": {"value": 4.5e-16, "with_the_methods'_highest_and_lowest_ionisation_energies": [4.5e-16, 5.3e-16]}, "kT = 3 eV": {"value": 3.7e-15, "with_the_methods'_highest_and_lowest_ionisation_energies": [3.7e-15, 4e-15]}, "kT = 5 eV": {"value": 2.6e-14, "with_the_methods'_highest_and_lowest_ionisation_energies": [2.6e-14, 2.7e-14]}, "kT = 10 eV": {"value": 1.4e-13, "with_the_methods'_highest_and_lowest_ionisation_energies": [1.4e-13, 1.4e-13]}}, "on_G₀W₀'s_levels": {"G₀W₀_levels_[binding_eV,kinetic_eV,electrons,make-up]": [[8.2, 86.9, 1, "76% Ti 3d"], [9.4, 47.3, 2, "59% N 2p"], [11.2, 36.7, 2, "44% Cl 3p"], [11.4, 24.2, 2, "94% Cl 3p"], [11.7, 23.6, 4, "92% Cl 3p"], [12.2, 31.1, 4, "65% Cl 3p"], [12.7, 30.0, 1, "76% Cl 3p"], [12.8, 34.9, 1, "60% Cl 3p"], [12.9, 32.3, 2, "46% C 2p, 37% H 1s"], [13.2, 33.7, 2, "53% C 2p, 22% H 1s"], [13.6, 29.8, 2, "51% C 2p, 41% H 1s"], [14.0, 29.1, 2, "56% C 2p, 35% H 1s"], [14.9, 32.1, 6, "61% C 2p, 21% H 1s"], [16.6, 28.9, 2, "56% C 2p, 20% H 1s"], [16.9, 27.3, 2, "55% C 2p, 22% H 1s"], [19.2, 39.1, 2, "32% H 1s, 29% C 2p"], [21.4, 36.0, 2, "36% C 2s, 31% H 1s"], [23.3, 40.7, 2, "41% C 2s, 26% H 1s"], [24.0, 16.1, 4, "90% Cl 3s"], [24.8, 37.2, 2, "57% C 2s, 24% H 1s"], [27.9, 46.7, 2, "38% N 2s, 31% C 2s"], [43.9, 65.0, 2, "99% Ti 3p", "DFT's"], [45.0, 64.8, 4, "98% Ti 3p", "DFT's"], [69.9, 36.8, 2, "98% Ti 3s", "DFT's"], [280.3, 435.5, 8, "99% C 1s", "DFT's"], [392.4, 601.4, 2, "100% N 1s", "DFT's"]], "BEB_cross_section_Å²": {"10 eV": 0.17, "12 eV": 0.732, "15 eV": 3.54, "20 eV": 9.17, "30 eV": 17.0, "50 eV": 23.2, "70 eV": 24.5, "100 eV": 23.7, "200 eV": 18.7, "500 eV": 10.9, "1000 eV": 6.62}, "its_peak": {"eV": 73, "Å²": 24.5}, "BEB_rate_coefficient_for_Maxwellian_electrons_m³_per_s": {"kT = 2 eV": 5.7e-16, "kT = 3 eV": 4.8e-15, "kT = 5 eV": 3.2e-14, "kT = 10 eV": 1.7e-13}, "agreement": "Its first level, at 8.15 eV, is 4% above ωB97M-V's vertical ionisation energy. Its peak is 13% above that on Hartree–Fock's levels, and its rate at kT = 3 eV is 30% above theirs."}, "in_ωB97M-V": {"dipole_moment_D": 4.14, "mean_polarisability_Å³": 18.5}, "atoms_in_ωB97X-D3(BJ)_Å": "Ti 0.000 0.000 0.000; Cl -1.506 0.432 1.593; Cl 1.139 1.600 -1.066; C 2.428 -2.910 -1.161; C 1.193 -2.117 -1.580; N 0.313 -1.765 -0.464; C -0.313 -2.869 0.267; C -1.266 -3.705 -0.585; H 2.997 -2.364 -0.392; H 2.165 -3.899 -0.757; H 3.087 -3.071 -2.029; H 1.510 -1.178 -2.063; H 0.622 -2.674 -2.344; H 0.468 -3.513 0.710; H -0.868 -2.436 1.115; H -1.762 -4.465 0.037; H -2.042 -3.067 -1.036; H -0.739 -4.232 -1.396", "run_times": ["ωB97X-D3(BJ) relaxations of a neutral species, with its vibrations, and its single points in four functionals and with spin–orbit coupling, and its ions at that structure, its Hartree–Fock orbitals and its dipole in small fields, in PySCF (18 atoms): 2,848 s on 8 vCPUs (AMD EPYC).", "ωB97X-D3(BJ) single points of a neutral and its cation, with the neutral's Hartree–Fock orbitals and G0W0 levels, in PySCF (18 atoms): 347 s on 8 vCPUs (AMD EPYC)."]}